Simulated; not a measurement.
{"formula": "Na8Ga2O7", "space_group": "P2_1/c", "property": "band gap", "method": {"name": "HSE06, without phonons or spin–orbit coupling, but for the values that name the coupling", "program": "dft", "known_error": "In our tests on 31 oxides and halides of Zn, Cd, Ga, In, Ge, Sn or Sb, HSE06's gap was nearly always narrower than the measured one, by 0.55 eV on average."}, "notes": ["Coordinates of k are in the reciprocal axes of the conventional cell."], "values": {"band_gap_eV": 3.98, "gap_type": "direct", "valence_top_at": "Γ", "conduction_bottom_at": "Γ", "least_direct_gap_eV": 3.98, "band_gap_with_spin_orbit_eV": 3.98}, "structure": {"cell": {"a": 8.611, "b": 10.914, "c": 9.969, "beta": 107.69}, "sites": [["Na", "4e", -0.0002, 0.2321, 0.1277], ["Na", "4e", 0.0687, 0.0281, 0.6434], ["Na", "4e", 0.1596, 0.5039, 0.4828], ["Na", "4e", 0.2132, 0.2502, 0.9294], ["Na", "4e", 0.2435, 0.5539, 0.7904], ["Na", "4e", 0.3824, 0.026, 0.5781], ["Na", "4e", 0.3946, 0.7402, 0.4679], ["Na", "4e", 0.4139, 0.0381, 0.8566], ["Ga", "4e", 0.1927, 0.7158, 0.154], ["Ga", "4e", 0.4068, 0.2026, 0.226], ["O", "4e", 0.0446, 0.6526, 0.6073], ["O", "4e", 0.1729, 0.616, 0.9976], ["O", "4e", 0.1784, 0.6184, 0.3013], ["O", "4e", 0.2503, 0.1757, 0.6834], ["O", "4e", 0.3979, 0.1115, 0.379], ["O", "4e", 0.394, 0.1106, 0.0675], ["O", "4e", 0.3971, 0.7021, 0.7175]], "relaxed_in": "r²SCAN", "starting_structure": "a measured one from the Crystallography Open Database"}, "ground_state": {"method": "r²SCAN", "program": "dft", "energy_above_hull_meV_per_atom": 0, "band_gap_eV": 2.99, "magnetic_order": "none"}, "notes_on_the_results": {"notes": ["The valence bands are as high at a point near k = (0.5, 0.35, 0), to within 0.01 eV.", "Spin–orbit coupling doesn't change the gap in r²SCAN on this structure, and so is taken not to change HSE06's."]}, "run_times": {"this_property": ["HSE06 single point with band energies (68 atoms, 12 k-points, bands at 7 k-points): 99 s on 32 vCPUs (Intel Xeon).", "r²SCAN+SOC single point with band energies (68 atoms, 12 k-points, with a search for the band edges over many further k-points): 83 s on 16 vCPUs (Intel Xeon).", "Together these used 75 vCPU-minutes.", "Of these, the runs added for a study of the band edges with spin–orbit coupling (methods run: r²SCAN+SOC) used 22 vCPU-minutes.", "A calculation may also rest on runs that weren't added for it."]}}